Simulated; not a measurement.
{"conductor": "Al3Ti (D022)", "space_group": "I4/mmm (139)", "shape": "a free-standing wire along [110]", "atoms_in_the_bare_cut's_repeat": "Al4Ti2", "nominal_diameter_nm_at_r²SCAN's_lattice": 0.47, "series": ["The wires of Al3Ti (D022) along [110]"], "about": "The ballistic conductance counts the channels that are open along the current, with the atoms at rest. It's the most that this perfect periodic structure could pass, with ideal contacts, and isn't a resistivity: a real line conducts far less once it's longer than a mean free path, and roughness can scatter its surface's states most.", "method": "Plane-wave PAW DFT in VASP, in r²SCAN, PBEsol and RPBE, at 450 eV, with the datasets Al and Ti_pv, about 11 Å of vacuum and no dipole correction. The structure is r²SCAN's, and in PBEsol and RPBE it's scaled evenly to that method's own bulk volume, without being relaxed again. The self-consistent run, which gives the work function, has a Gaussian smearing of 0.06 eV, and k-points that span 150 Å or more. In its fixed potential we took the bands and their slopes at 57 k-points in r²SCAN, on a mesh that is 6 times as fine near the Fermi level. Our own script then continued each level linearly across its cell of that mesh, found the chemical potential at 300 K, and averaged the number of open channels over the electrons' energies. The bulk's values are calculated likewise, along the same direction. The nominal diameter and cross-section are those of a cylinder that holds the conductor's atoms at the bulk's mean volume for an atom. The excess energy is at 0 K, over as much of the bulk crystal as its atoms make, with the rest as Ti metal. That is a lower bound, as the conductor may form a richer compound before it can stand beside that element. 1 fΩ m² is 10⁻¹⁵ Ω m², and one quantum is 77.5 µS.", "structure_found_by": "Of the round cuts of about this diameter through the crystal, we took the one that breaks the fewest bonds for its girth and keeps near the formula, by a count of bonds and not by DFT. It keeps r²SCAN's bulk lattice along its axis, in the shortest repeat. PBEsol relaxed all its atoms, both as cut and from a shaken start with no symmetry. The shaken one ended no lower, to within 4 meV, so r²SCAN then relaxed the other. Longer repeats and other packings weren't searched, so it needn't be the lowest form, and a real wire might reconstruct or break up. r²SCAN's relaxation has 0.1 eV of smearing, and k-points that span 80 Å or more. With those it also tried a start with parallel moments and one with mixed signs. The cell is 0.419 eV lower with moments, so it was relaxed again with them. r²SCAN's final run at that structure had a largest moment of 1.52 μB and a conductance along [110] of 0.459 per fΩ m². It started from the relaxation's moments on the atoms, which needn't restart the relaxation's state. Another start ended 92 meV lower, with a largest moment of 1.37 μB and a conductance along [110] of 0.0364 per fΩ m². We then relaxed it once more, from that other start, with the final run's settings, and with each stage taking the last one's density. It then lay 135 meV below the first of those two states. The results are all at this last structure, where the other methods start from its moments, and take a start from larger ones only if it ends over 3 meV lower. Another magnetic order may be lower still.", "tests": "Our sums gave free electrons' exact conductance within 1% in one, two and three dimensions, but they can miscount at a node or a small gap, usually upwards, unless the mesh there is very fine. Several metals' bulk conductances are within about 1% of those that a second code, our DFT code, gave by another method, and CoSi's and CuAl2's within 3%. A finer mesh moved most tested bulks' by at most about 1%. In six wires, of Cu, Ru, Mo, NiAl, CoSi and NbAs, a cutoff of 600 eV, 5 Å more vacuum or denser k-points in the self-consistent run moved r²SCAN's conductance by at most 1.3%, its excess energy by 0.2% and its work function by 0.09 eV (2%). Two other settings matter more. ", "lab_check": "The conductance hasn't been checked against measurements. The work functions missed our check, on 24 clean faces of ten elements, in films of 1.5 nm or more, against Derry, Kern and Worth's recommended values (as arXiv:1902.07811 quotes them). On average r²SCAN's were 0.28 eV (5.9%) off, PBEsol's 0.20 eV (4.2%) and RPBE's 0.41 eV (8.7%), mostly too low, where our mark was 5%. Their changes between faces were 38 to 43% off, against a mark of 35%, though about 89% had the right sign.", "doubts": ["Some of these results are doubtful; see the notes after them."], "results": {"r²SCAN": {"ballistic_conductance_along": {"[110]": {"in_quanta_of_2e2_over_h": 0.004, "per_area_of_the_cross_section_per_fOhm_m2": 0.0018, "the_bulk's_per_fOhm_m2": 0.494, "over_the_bulk's": 0.0036, "quanta_with_the_chemical_potential_shifted_by_eV": {"-0.2": 1.2, "-0.1": 0.0873, "+0.1": 0.0871, "+0.2": 0.77}, "conductivity_over_the_bulk's_if_all_states_had_one_lifetime": 0.001}}, "gap_eV": 0.32, "density_of_states_at_the_chemical_potential_per_eV_and_atom_of_the_conductor": 0.0041, "the_bulk's_density_of_states": 0.395, "work_function_eV": 4.13, "excess_energy_eV_per_atom": 1.571, "excess_energy_per_nominal_surface_J_m2": 1.89, "moments_in_the_atoms'_spheres_muB": {"least": -0.02, "most": 1.35, "sum": 2.74}}, "PBEsol": {"lengths_scaled_by": 0.999, "ballistic_conductance_along": {"[110]": {"in_quanta_of_2e2_over_h": 0.263, "per_area_of_the_cross_section_per_fOhm_m2": 0.118, "the_bulk's_per_fOhm_m2": 0.49, "over_the_bulk's": 0.241, "quanta_with_the_chemical_potential_shifted_by_eV": {"-0.2": 1.11, "-0.1": 0.832, "+0.1": 1.21, "+0.2": 1.99}, "percent_in_the_up_spin": 38, "conductivity_over_the_bulk's_if_all_states_had_one_lifetime": 0.0594}}, "gap_eV": 0.09, "density_of_states_at_the_chemical_potential_per_eV_and_atom_of_the_conductor": 0.393, "the_bulk's_density_of_states": 0.424, "work_function_eV": 4.04, "excess_energy_eV_per_atom": 1.693, "excess_energy_per_nominal_surface_J_m2": 2.04, "moments_in_the_atoms'_spheres_muB": {"least": 0.0, "most": 1.21, "sum": 2.52}, "another_state_of_the_spins": {"from": "the relaxation's own state, so the values above are from larger starting moments", "the_cell's_energy_over_the_state_above_eV": 0.011, "moments_muB": {"least": -0.01, "most": 0.91, "sum": 1.84}, "check": "With k-points that span 150 Å, starting from larger moments lowered the cell by 10.85 meV at best, perhaps in another state. That is over 3 meV, so the lower state is taken.", "conductance_per_area_per_fOhm_m2": {"[110]": 0.681}}}, "RPBE": {"lengths_scaled_by": 1.0133, "ballistic_conductance_along": {"[110]": {"in_quanta_of_2e2_over_h": 0.0472, "per_area_of_the_cross_section_per_fOhm_m2": 0.0205, "the_bulk's_per_fOhm_m2": 0.479, "over_the_bulk's": 0.0429, "quanta_with_the_chemical_potential_shifted_by_eV": {"-0.2": 1.17, "-0.1": 0.488, "+0.1": 0.827, "+0.2": 2.28}, "conductivity_over_the_bulk's_if_all_states_had_one_lifetime": 0.012}}, "gap_eV": 0.2, "density_of_states_at_the_chemical_potential_per_eV_and_atom_of_the_conductor": 0.0612, "the_bulk's_density_of_states": 0.438, "work_function_eV": 3.94, "excess_energy_eV_per_atom": 1.417, "excess_energy_per_nominal_surface_J_m2": 1.66, "moments_in_the_atoms'_spheres_muB": {"least": 0.0, "most": 1.26, "sum": 2.62}}}, "agreement_on_the_conductance_per_area": {"[110]": {"range_across_methods_as_percent_of_their_mean": 248, "it_is": "below the bulk's in every method"}}, "inside_the_wire": {"about": "In r²SCAN.", "a_bond_joins_atoms_of_the_ideal_cut_within_A": 3.24, "percent_of_the_bulk's_bonds_lost": 56, "mean_change_in_a_bond's_length_percent": -0.6, "widest_distance_across_between_nuclei_A": 3.4, "percent_of_atoms_that_lost_a_bond": 100}, "structure_in_r²SCAN": {"repeat_A": [[5.4056, 0.0, 0.0]], "currents'_directions": {"[110]": [1.0, 0.0, 0.0]}, "atoms_A": [["Ti", 0.0, 2.739, 5.144], ["Al", 2.702, 1.82, 5.749], ["Al", 1.358, 3.523, 7.423], ["Al", 4.048, 3.522, 7.423], ["Ti", 2.703, 4.316, 5.132], ["Al", 0.0, 5.23, 5.763]], "their_moments_muB": [1.31, 0.06, -0.02, -0.02, 1.35, 0.06]}, "notes_on_the_results": {"doubts": ["In PBEsol the structure from r²SCAN's first relaxation is over 10 meV lower than this one, and has a conductance that differs by over a tenth. So any agreement between the methods rests on this structure.", "An atom moved by 0.6 Å from the ideal cut, so this has partly rebuilt itself, and may no longer have the named faces or the crystal's packing.", "It has moments in r²SCAN, unlike the bulk in these runs. r²SCAN tends to overestimate a metal's moments, so they may be too large or spurious.", "In r²SCAN two starts ended in different states of the spins, and this is the lowest that we found.", "In r²SCAN, PBEsol and RPBE it has a gap, so only thermal carriers conduct, and their number is very unsure, as these functionals usually underestimate gaps. The work function is then counted from within that gap.", "In PBEsol two starts ended in different states of the spins. "]}, "run_times": ["r²SCAN relaxation of a bulk crystal, in VASP, 4 runs (2 to 4 atoms): 20 to 144 s each on 16 vCPUs (AMD EPYC, Intel Xeon).", "r²SCAN bands of a bulk crystal, in VASP (4 atoms): 1,360 s on 32 vCPUs (Intel Xeon).", "PBEsol relaxation of a bulk crystal, in VASP, 4 runs (2 to 4 atoms): 11 to 29 s each on 16 vCPUs (AMD EPYC, Intel Xeon).", "PBEsol bands of a bulk crystal, in VASP (4 atoms): 480 s on 32 vCPUs (AMD EPYC).", "RPBE relaxation of a bulk crystal, in VASP, 4 runs (2 to 4 atoms): 8 to 50 s each on 16 vCPUs (AMD EPYC, Intel Xeon).", "RPBE bands of a bulk crystal, in VASP (4 atoms): 1,020 s on 32 vCPUs (AMD EPYC).", "PBEsol relaxation of a wire, in VASP, 2 runs (6 atoms): 82 to 88 s each on 16 vCPUs (AMD EPYC, Intel Xeon).", "r²SCAN relaxation of a wire, in VASP, 2 runs (6 atoms): 116 to 291 s each on 16 vCPUs (AMD EPYC, Intel Xeon).", "r²SCAN single point of a wire, in VASP, 5 runs (6 atoms): 163 to 574 s each on 16 vCPUs (AMD EPYC, Intel Xeon).", "r²SCAN relaxation of a wire, in VASP, which ended unfinished (6 atoms): 840 s on 16 vCPUs (Intel Xeon).", "r²SCAN bands of a wire, in VASP, 2 runs (6 atoms): 1,399 to 1,566 s each on 16 vCPUs (AMD EPYC, Intel Xeon).", "r²SCAN single point of a bulk crystal, in VASP, 2 runs (2 to 4 atoms): 26 to 829 s each on 16 vCPUs (AMD EPYC, Intel Xeon).", "PBEsol bands of a wire, in VASP, 3 runs (6 atoms): 248 to 424 s each on 16 vCPUs (AMD EPYC).", "PBEsol single point of a wire, in VASP, 4 runs (6 atoms): 72 to 137 s each on 16 vCPUs (AMD EPYC, Intel Xeon).", "PBEsol single point of a bulk crystal, in VASP, 2 runs (2 to 4 atoms): 15 to 380 s each on 16 vCPUs (AMD EPYC, Intel Xeon).", "RPBE bands of a wire, in VASP, 2 runs (6 atoms): 251 to 491 s each on 16 vCPUs (AMD EPYC, Intel Xeon).", "RPBE single point of a wire, in VASP, 2 runs (6 atoms): 73 to 86 s each on 16 vCPUs (AMD EPYC).", "RPBE single point of a bulk crystal, in VASP, 2 runs (2 to 4 atoms): 20 to 342 s each on 16 vCPUs (AMD EPYC).", "r²SCAN relaxation and then bands of a wire, in VASP (6 atoms): 2,462 s on 16 vCPUs (Intel Xeon)."]}